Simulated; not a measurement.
{"formula": "Cu3VTe2S2", "space_group": "Cmm2", "property": "elastic stiffness", "method": {"name": "r²SCAN, from the stresses under strains of about 1% with the atoms relaxed, at 0 K", "program": "dft", "known_error": "In our tests of r²SCAN on semiconductors and insulators without moments, the bulk modulus was typically 6% from the measured one (167 crystals), and the shear modulus 4%, mostly too high (57)."}, "notes": ["The constants are the independent ones, in Voigt's notation, with x along a and y in the plane of a and b.", "The first three moduli are a polycrystal's, as Hill's means of Reuss's and Voigt's bounds, and they give the sound speeds and the Debye temperature. The hydrostatic bulk modulus is a single crystal's, in the limit of zero pressure. The minimum conductivity is Cahill's estimate of what vibrations alone would carry in the same solid fully disordered, at high temperature, and isn't the crystal's.", "An elastically stable crystal can still have unstable vibrations.", "The values leave out spin–orbit coupling.", "The remaining notes are on the crystal's structure and ground state.", "r²SCAN puts Cu's and Ag's filled d levels too high, so such a compound's gap is typically 0.6 to 1.1 eV too narrow, and can close."], "structure": {"cell": {"a": 7.799, "b": 8.202, "c": 5.62}, "sites": [["Cu", "2a", 0, 0, 0], ["Cu", "4c", 0.25, 0.25, 0.4624], ["V", "2a", 0, 0, 0.4808], ["Te", "4d", 0.2679, 0, 0.7401], ["S", "4e", 0, 0.2193, 0.2539]], "relaxed_in": "r²SCAN", "starting_structure": "a calculated one, made by putting other elements into a structure from the Materials Project or the Crystallography Open Database and relaxing it with the learned potential PET-OMat"}, "values": {"bulk_modulus_GPa": 41.2, "shear_modulus_GPa": 24.7, "young_modulus_GPa": 61.7, "poisson_ratio": 0.25, "elastically_stable": true, "elastic_constants_GPa": {"C11": 98.5, "C12": 23.7, "C13": 23.7, "C22": 69.9, "C23": 19.7, "C33": 73.2, "C44": 20.4, "C55": 19.5, "C66": 27.7}, "density_g_per_cm3": 5.18, "hydrostatic_bulk_modulus_GPa": 40.7, "bulk_modulus_bounds_GPa": [40.7, 41.8], "shear_modulus_bounds_GPa": [24.2, 25.2], "universal_anisotropy_index": 0.23, "bulk_over_shear_modulus": 1.67, "young_moduli_along_x_y_z_GPa": [86.2, 61.3, 64.4], "linear_compressibilities_along_x_y_z_per_TPa": [5.57, 9.82, 9.21], "longitudinal_sound_speed_km_per_s": 3.78, "transverse_sound_speed_km_per_s": 2.18, "mean_sound_speed_km_per_s": 2.42, "debye_temperature_K": 256, "minimum_lattice_thermal_conductivity_W_per_m_K": 0.57}, "ground_state": {"method": "r²SCAN", "program": "dft", "energy_above_hull_meV_per_atom": 5, "magnetic_order": "none"}, "run_times": {"this_property": ["r²SCAN relaxation in a fixed cell for the elastic constants, 7 runs (8 atoms, 288 k-points): from 7 s (2 steps) to 41 s (5 steps) on 16 vCPUs (AMD EPYC), summing to 3.2 min."]}}